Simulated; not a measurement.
{"material": "amorphous SiO₂/largely crystalline HfO₂ with an oxide layer of Sr", "family": "dipole layers between amorphous silica and largely crystalline hafnia", "design": {"dopant": "Sr", "codopant": null, "share": 50}, "added_cations_1e14_per_cm2": {"Sr": 7.26}, "method": "Learned potentials made this structure. NEP89 quenched the two films, and PET-MAD relaxed them, and then, with every mass set to 25 u, melted the middle of the stack at 5000 K, held it at 3200 K for 4.5 ps, cooled it to 1400 K in 9 ps and then to 100 K, and relaxed it. r²SCAN at 500 eV (PAW, Γ point, dipole correction) then relaxed it for up to 12 steps, towards 0.12 eV/Å. Atoms tagged 0 stayed where the potentials put them, and those tagged 2 moved as one body. The undoped stacks' and crystalline oxides' values were calculated beforehand in the DFT code, with the same PAW files. A threshold shift is the vacuum step of a blank, which is the same stack with a layer of HfO₂, less this stack's.", "check_against_measurements": "This method missed its check: for six elements, differences between mean shifts were 0.32 V off, where 0.25 was allowed and predicting no change gives 0.44. That supports a large change's direction, and not its size. The other quantities are unchecked. Measured with Sr alone, in other stacks: the most negative of five caps of unknown dose (Kirsch et al., Applied Physics Letters, 2008), whose shifts were 0.25 to 0.6 V in size (Sivasubramani et al., VLSI Symposium 2007).", "limits": "There is no silicon channel, gate metal or fixed charge, and the layer was put at the interface by hand. The potentials have no explicit long-range electrostatics. PET-MAD's energies favour large dipoles more than r²SCAN's do, so it probably exaggerates differences between layers. The slab's free faces can set its gap. The melt's height is fixed by an assumed volume for each oxide, which the added thickness mostly repeats.", "note": "This is one small glass. Its step scatters from glass to glass by 0.6 to 1.2 V, depending on the layer, so only the mean of many is a prediction. A state's shares are as the DFT code divides it among the atoms, and another division would give other shares.", "zero_of_the_shifts": "The blank only adds HfO₂ to HfO₂, which should shift nothing, yet its vacuum step lies 0.26 ± 0.05 V from that of the stack with no layer, for an unknown cause. So the zero of these shifts is unsure by about that much, and those from the blank were mostly more negative than the measured ones.", "threshold_shift_of_all_cells_V": {"mean": -1.185, "standard_error": 0.085, "cells": 127, "mean_from_the_stack_with_no_layer": -0.909}, "r2SCAN": {"vacuum_step_hafnia_less_silica_eV": 1.442, "slab_gap_eV": 2.095, "highest_filled_state_shares": {"O": 0.95, "Si": 0.0, "Hf": 0.05, "Sr": 0.0}, "lowest_empty_state_shares": {"O": 0.55, "Si": 0.42, "Hf": 0.0, "Sr": 0.03}, "threshold_shift_V": -2.21, "largest_force_left_eV_per_angstrom": 0.099, "dopants": {"Sr": {"effective_coordination_number": 5.34, "oxygen_bond_angstrom": 2.537, "share_of_its_oxygens_on_Si": 0.68, "share_of_its_oxygens_on_Hf": 0.42}}, "Si_O_Si_bridges": 41, "oxygens_on_one_Si": 13, "O_O_bonds": 0}, "structure_from_the_learned_potentials": {"cell_angstrom": [10.5, 10.5, 29.0], "elements": "O Si Si O O Si Si O O Si O O O O O O Si Si O O O O O Si O O O O O Si O O Si Si Si O O O O O Si O Si O O Si O Si O O O O O O Si Si Si O Si O Si O O O O O Si Si Si O O O O O Hf O O O O O Hf O Hf O Hf O O O O Hf O O O O O Hf O Hf Hf O Hf O O Hf Hf O O O O Hf O O Hf O O Hf Hf O Hf Hf O Hf Hf O O O Hf O O O O Hf O Hf O O Hf Hf O O O O O O O Sr O Sr O O O O Sr Sr Sr Sr O Sr Sr O", "tags": "1000100101101101111100110000111110100111001011001001100111001011001001112222122121212212112222211222212112121122122112121111112121122112221111111111111111111111", "positions_angstrom": [[0.53, 5.158, 9.247], [0.858, 0.258, 6.534], [0.683, 7.931, 6.186], [0.767, 7.976, 7.816], [5.624, 5.414, 14.011], [5.648, 7.048, 6.44], [1.409, 3.101, 6.599], [4.635, 5.321, 16.351], [6.904, 7.275, 5.388], [1.78, 1.882, 12.274], [8.456, 10.124, 11.747], [8.52, 2.298, 8.061], [2.008, 1.814, 10.633], [4.451, 9.731, 13.796], [2.857, 6.079, 7.906], [1.668, 3.532, 12.459], [1.823, 7.885, 11.303], [5.255, 1.952, 10.606], [8.542, 5.752, 9.249], [1.954, 8.959, 10.063], [10.346, 3.455, 6.34], [1.143, 9.414, 5.652], [4.221, 2.041, 9.295], [8.455, 9.651, 10.275], [4.306, 6.373, 5.784], [8.108, 4.556, 6.84], [7.948, 8.412, 7.473], [8.141, 2.042, 5.588], [7.028, 9.409, 9.524], [7.827, 2.761, 9.425], [10.083, 5.156, 11.721], [10.005, 3.634, 13.907], [5.126, 6.391, 15.2], [8.178, 8.204, 5.852], [4.636, 0.706, 13.038], [1.36, 10.481, 8.056], [1.685, 6.778, 5.658], [0.39, 7.967, 11.912], [3.062, 8.112, 12.334], [2.357, 6.499, 10.566], [8.206, 0.493, 6.142], [6.148, 6.028, 7.588], [0.5, 4.578, 13.016], [6.993, 0.261, 7.236], [10.282, 1.877, 16.117], [3.281, 8.578, 13.875], [1.627, 2.932, 8.186], [8.802, 3.104, 6.665], [9.818, 9.452, 9.471], [5.395, 8.51, 7.17], [6.852, 3.969, 9.091], [0.539, 1.058, 12.793], [5.216, 3.213, 11.555], [9.749, 0.4, 6.656], [2.838, 5.842, 6.312], [2.13, 5.523, 9.296], [9.685, 4.924, 10.159], [3.771, 7.233, 14.669], [6.639, 9.308, 7.905], [1.596, 1.596, 5.966], [9.561, 3.22, 15.531], [2.412, 4.269, 6.026], [4.916, 0.568, 11.429], [6.902, 1.679, 10.178], [9.667, 7.594, 5.662], [8.064, 9.692, 5.147], [2.701, 2.664, 9.441], [0.899, 9.18, 8.907], [7.376, 5.182, 8.157], [9.044, 3.369, 10.342], [1.278, 5.713, 13.778], [2.968, 4.235, 9.843], [4.514, 6.618, 22.042], [4.184, 8.368, 23.853], [3.035, 10.118, 23.427], [6.993, 4.868, 23.806], [8.394, 4.861, 19.959], [9.437, 8.371, 23.85], [7.035, 10.122, 21.847], [8.639, 3.112, 18.15], [0.372, 1.368, 22.32], [0.603, 6.589, 18.178], [5.628, 4.868, 22.328], [8.391, 8.383, 19.738], [3.038, 3.118, 23.424], [1.74, 4.874, 23.803], [3.102, 1.354, 19.866], [7.041, 6.612, 21.845], [5.86, 4.83, 20.154], [7.303, 10.133, 19.673], [4.511, 3.118, 22.034], [4.51, 10.121, 22.042], [9.762, 6.622, 22.037], [1.739, 1.368, 23.793], [9.436, 4.874, 23.853], [1.939, 10.111, 19.697], [3.332, 9.991, 18.128], [8.291, 6.619, 23.43], [5.626, 1.37, 22.332], [9.434, 1.364, 23.848], [8.29, 3.119, 23.435], [0.669, 10.195, 18.045], [1.786, 3.122, 21.84], [2.059, 3.155, 19.718], [4.582, 4.951, 18.459], [7.042, 3.119, 21.849], [3.148, 8.387, 20.148], [9.762, 3.122, 22.045], [0.581, 1.3, 20.144], [9.844, 1.42, 18.414], [9.756, 10.118, 22.032], [6.995, 8.368, 23.799], [9.849, 4.819, 18.497], [1.786, 10.116, 21.84], [1.79, 6.618, 21.84], [7.244, 3.117, 19.683], [7.299, 6.62, 19.71], [4.18, 1.373, 23.852], [4.546, 8.373, 18.731], [3.038, 6.617, 23.428], [5.9, 3.18, 18.125], [4.579, 1.418, 18.417], [1.936, 6.676, 19.72], [3.279, 6.814, 18.112], [0.659, 3.13, 18.326], [9.848, 8.163, 16.114], [0.377, 4.872, 22.326], [6.161, 7.557, 15.621], [1.743, 8.37, 23.797], [8.409, 1.36, 19.915], [0.601, 8.412, 20.056], [8.289, 10.118, 23.429], [6.992, 1.373, 23.808], [9.8, 8.432, 18.144], [5.901, 8.412, 20.258], [4.182, 4.864, 23.847], [0.376, 8.372, 22.322], [5.624, 8.37, 22.328], [3.412, 3.181, 18.138], [8.608, 10.212, 17.972], [5.885, 1.385, 20.118], [5.869, 10.022, 18.218], [3.129, 4.961, 19.9], [4.521, 1.221, 16.412], [9.915, 4.629, 16.312], [2.085, 0.639, 16.134], [2.0, 9.107, 14.665], [10.307, 9.409, 13.628], [5.81, 6.699, 18.375], [0.619, 4.916, 20.186], [3.158, 1.471, 13.147], [5.906, 1.325, 13.799], [8.291, 6.375, 15.683], [3.85, 5.043, 12.321], [6.189, 10.043, 15.818], [5.653, 3.187, 15.547], [7.999, 2.962, 15.176], [8.109, 2.155, 12.807], [1.608, 6.658, 15.986], [8.579, 6.523, 18.041]]}, "structure_after_r2SCAN": {"cell_angstrom": [10.5, 10.5, 29.0], "elements": "O Si Si O O Si Si O O Si O O O O O O Si Si O O O O O Si O O O O O Si O O Si Si Si O O O O O Si O Si O O Si O Si O O O O O O Si Si Si O Si O Si O O O O O Si Si Si O O O O O Hf O O O O O Hf O Hf O Hf O O O O Hf O O O O O Hf O Hf Hf O Hf O O Hf Hf O O O O Hf O O Hf O O Hf Hf O Hf Hf O Hf Hf O O O Hf O O O O Hf O Hf O O Hf Hf O O O O O O O Sr O Sr O O O O Sr Sr Sr Sr O Sr Sr O", "tags": "1000100101101101111100110000111110100111001011001001100111001011001001112222122121212212112222211222212112121122122112121111112121122112221111111111111111111111", "positions_angstrom": [[0.504, 5.162, 9.115], [0.858, 0.258, 6.534], [0.683, 7.931, 6.186], [0.767, 7.976, 7.816], [5.482, 5.762, 13.833], [5.648, 7.048, 6.44], [1.409, 3.101, 6.599], [4.372, 5.484, 16.091], [6.904, 7.275, 5.388], [1.738, 1.953, 12.193], [8.404, 10.166, 11.711], [8.52, 2.298, 8.061], [2.028, 1.796, 10.568], [4.346, 9.855, 13.696], [2.857, 6.079, 7.906], [1.609, 3.601, 12.256], [1.73, 7.92, 11.296], [5.24, 2.025, 10.568], [8.522, 5.799, 9.203], [1.955, 8.971, 10.044], [10.346, 3.455, 6.34], [1.143, 9.414, 5.652], [4.242, 2.105, 9.222], [8.452, 9.662, 10.256], [4.306, 6.373, 5.784], [8.108, 4.556, 6.84], [7.948, 8.412, 7.473], [8.141, 2.042, 5.588], [7.018, 9.398, 9.511], [7.84, 2.776, 9.429], [10.086, 5.304, 11.585], [9.984, 3.78, 13.712], [4.902, 6.64, 15.069], [8.178, 8.204, 5.852], [4.578, 0.82, 12.982], [1.36, 10.481, 8.056], [1.685, 6.778, 5.658], [0.275, 8.062, 11.843], [2.98, 8.186, 12.278], [2.236, 6.523, 10.541], [8.206, 0.493, 6.142], [6.148, 6.028, 7.588], [0.509, 4.681, 12.847], [6.993, 0.261, 7.236], [9.826, 2.1, 15.818], [3.128, 8.771, 13.794], [1.627, 2.932, 8.186], [8.802, 3.104, 6.665], [9.803, 9.466, 9.433], [5.395, 8.51, 7.17], [6.852, 3.969, 9.091], [0.485, 1.17, 12.738], [5.194, 3.312, 11.477], [9.749, 0.4, 6.656], [2.838, 5.842, 6.312], [2.09, 5.538, 9.276], [9.685, 4.972, 10.07], [3.525, 7.464, 14.657], [6.639, 9.308, 7.905], [1.596, 1.596, 5.966], [9.325, 3.549, 15.272], [2.412, 4.269, 6.026], [4.847, 0.658, 11.368], [6.897, 1.714, 10.178], [9.667, 7.594, 5.662], [8.064, 9.692, 5.147], [2.718, 2.688, 9.421], [0.899, 9.18, 8.907], [7.376, 5.182, 8.157], [9.066, 3.419, 10.298], [1.393, 5.783, 13.538], [2.945, 4.266, 9.815], [4.046, 6.889, 21.698], [3.716, 8.639, 23.509], [2.567, 10.389, 23.083], [6.524, 5.139, 23.463], [7.953, 5.128, 19.636], [8.969, 8.642, 23.506], [6.567, 10.392, 21.504], [8.197, 3.404, 17.775], [-0.097, 1.639, 21.977], [0.149, 6.873, 17.866], [5.16, 5.138, 21.985], [7.951, 8.649, 19.372], [2.57, 3.389, 23.081], [1.272, 5.144, 23.459], [2.657, 1.601, 19.539], [6.573, 6.883, 21.502], [5.423, 5.076, 19.819], [6.849, 10.39, 19.366], [4.043, 3.389, 21.69], [4.042, 10.392, 21.699], [9.294, 6.893, 21.693], [1.271, 1.639, 23.449], [8.968, 5.144, 23.51], [1.474, 10.375, 19.36], [2.872, 10.259, 17.787], [7.823, 6.89, 23.086], [5.158, 1.641, 21.988], [8.966, 1.635, 23.505], [7.821, 3.39, 23.091], [0.196, 10.455, 17.697], [1.318, 3.393, 21.497], [1.612, 3.393, 19.39], [4.15, 5.174, 18.173], [6.573, 3.39, 21.505], [2.687, 8.644, 19.804], [9.294, 3.393, 21.701], [0.13, 1.557, 19.792], [9.401, 1.675, 18.063], [9.287, 10.389, 21.688], [6.527, 8.639, 23.455], [9.418, 5.092, 18.198], [1.318, 10.386, 21.496], [1.322, 6.889, 21.497], [6.82, 3.381, 19.361], [6.848, 6.882, 19.378], [3.712, 1.644, 23.509], [4.085, 8.626, 18.407], [2.57, 6.888, 23.084], [5.47, 3.416, 17.821], [4.156, 1.658, 18.115], [1.495, 6.927, 19.396], [2.831, 7.04, 17.771], [0.212, 3.376, 18.0], [9.475, 8.39, 15.745], [-0.092, 5.143, 21.982], [5.932, 7.804, 15.493], [1.274, 8.641, 23.453], [7.968, 1.615, 19.544], [0.135, 8.685, 19.695], [7.821, 10.389, 23.085], [6.524, 1.644, 23.464], [9.365, 8.674, 17.825], [5.458, 8.678, 19.917], [3.714, 5.135, 23.504], [-0.093, 8.643, 21.978], [5.156, 8.64, 21.985], [2.964, 3.409, 17.796], [8.104, 10.462, 17.559], [5.447, 1.647, 19.787], [5.402, 10.271, 17.942], [2.675, 5.203, 19.574], [4.23, 1.453, 16.1], [9.735, 4.943, 16.016], [1.789, 0.946, 15.845], [1.814, 9.352, 14.471], [10.099, 9.532, 13.579], [5.337, 6.95, 18.088], [0.172, 5.185, 19.843], [3.121, 1.625, 13.074], [5.892, 1.41, 13.688], [7.957, 6.525, 15.304], [3.767, 5.168, 12.269], [6.16, 10.24, 15.725], [5.441, 3.394, 15.335], [7.771, 3.539, 14.796], [8.045, 2.253, 12.746], [1.281, 6.836, 15.76], [8.132, 6.766, 17.685]]}, "run_times": ["melt and quench of 2 cells with the learned potential PET-MAD, 64 runs (160 atoms): 2,060 to 5,392 s each on 4 vCPUs (AMD EPYC, Intel Xeon).", "r²SCAN relaxation, 127 runs (160 atoms): 83 to 706 s each on 16 vCPUs (AMD EPYC, Intel Xeon).", "HSE06 single point, 4 runs (160 atoms): 406 to 810 s each on 16 vCPUs (AMD EPYC, Intel Xeon)."]}